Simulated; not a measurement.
{"formula": "CsK4CuSb2", "space_group": "R-3m", "property": "spin–orbit splittings at the band edges", "method": {"name": "r²SCAN with spin–orbit coupling", "program": "dft", "known_error": "In our tests on 11 semiconductors with no atom heavier than tellurium, r²SCAN's split-off energies were typically 5% under the measured ones (in Carrier and Wei, arXiv:cond-mat/0403409), while its gaps are usually too narrow, and its spin splittings have had only one test against measurement (Sakano et al., arXiv:1205.3005)."}, "notes": ["The bands, and so the gap, were made self-consistent with spin–orbit coupling, with no atom moved.", "The crystal has an inversion, which with time reversal keeps every level twofold, so no band's spins are split.", "Coordinates of k are in the reciprocal axes of the conventional cell.", "The remaining notes are on the crystal's structure and ground state.", "The gap in r²SCAN+rVV10 is typically 20 to 30% too narrow, by our tests.", "With spin–orbit coupling a gap in r²SCAN+rVV10 is usually too narrow, so it needn't be nearer the real one than the gap without."], "values": {"r²SCAN_gap_without_the_coupling_eV": 1.44, "r²SCAN_gap_with_the_coupling_eV": 1.3, "valence_top_at": "zone-boundary point k = (0, 0, 1.5)", "conduction_bottom_at": "Γ", "valence_spin_splitting_meV": 0, "valence_spin_splitting_coefficient_α_eV_Å": 0, "conduction_spin_splitting_meV": 0, "conduction_spin_splitting_coefficient_α_eV_Å": 0}, "structure": {"cell": {"a": 5.956, "c": 28.377}, "sites": [["Cs", "3a", 0, 0, 0], ["K", "6c", 0, 0, 0.1374], ["K", "6c", 0, 0, 0.2821], ["Cu", "3b", 0, 0, 0.5], ["Sb", "6c", 0, 0, 0.4131]], "relaxed_in": "r²SCAN+rVV10", "starting_structure": "a calculated one from the Open Quantum Materials Database"}, "ground_state": {"method": "r²SCAN+rVV10", "program": "dft", "energy_above_hull_meV_per_atom": 10, "magnetic_order": "none"}, "notes_on_the_results": {"notes": ["Without the coupling, neither edge is a threefold level that lies clear of the other bands, so no split-off energy is given."]}, "run_times": {"this_property": ["r²SCAN single point, 2 runs (8 atoms): 6 s (32 k-points) and 10 s (196 k-points) on 4 vCPUs (Intel Xeon).", "r²SCAN single point with band energies, 2 runs (8 atoms, 32 k-points): 12 s (bands at 39 k-points) and 14 s (bands at 22 k-points) on 4 vCPUs (Intel Xeon).", "r²SCAN+SOC single point with band energies (8 atoms, 32 k-points, with a search for the band edges over many further k-points): 10 s on 16 vCPUs (Intel Xeon).", "Together these used 5.5 vCPU-minutes."]}}